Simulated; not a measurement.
{"formula": "Y6SnGe2Te3", "space_group": "C2/m", "property": "Bader charges", "method": {"name": "r²SCAN+rVV10, with Bader's analysis of the density", "program": "our DFT code", "known_error": "In our tests on over 100 crystals, our DFT code's and VASP's mean charges of an element differed by 0.01 e in the median, and by about 0.3 e at most, in perchlorates, where our DFT code's match a calculation with all the electrons."}, "notes": ["A Bader charge is not an oxidation state: in a salt it's usually smaller, and in an alloy it also counts how the atoms share the space.", "Our own script averages the atoms' charges, and gives any maximum of the density on a bond between two like atoms of a non-metal or metalloid to those atoms.", "Electrons between the atoms, as in an electride, count as an atom's unless the density has a maximum there.", "The values leave out spin–orbit coupling."], "structure": {"cell": {"a": 18.846, "b": 4.266, "c": 8.687, "beta": 104.04}, "sites": [["Y", "4i", 0.1656, 0, 0.1067], ["Y", "4i", 0.1744, 0, 0.5667], ["Y", "4i", 0.491, 0, 0.7522], ["Sn", "2a", 0, 0, 0], ["Ge", "4i", 0.3323, 0, 0.6642], ["Te", "2c", 0, 0, 0.5], ["Te", "4i", 0.3351, 0, 0.1673]], "relaxed_in": "r²SCAN+rVV10", "starting_structure": "a calculated one from the Alexandria database"}, "values": {"mean_charges_e": {"Y": 1.72, "Sn": -1.9, "Ge": -2.1, "Te": -1.4}, "mean_basin_volumes_Å3": {"Y": 16.8, "Sn": 40.9, "Ge": 36.4, "Te": 41.4}}, "ground_state": {"method": "r²SCAN+rVV10", "program": "our DFT code", "energy_above_hull_meV_per_atom": 12, "magnetic_order": "none"}, "run_times": {"this_property": ["Our DFT code, r²SCAN+rVV10 single point with Bader charges (12 atoms, 288 k-points): 17 s on 16 vCPUs (AMD EPYC)."]}}